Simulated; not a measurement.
{"formula": "EuF2", "space_group": "Fm-3m", "property": "a calculation that gave no result", "of": "the optical frequencies, with the atoms that move in each", "method": {"name": "lattice dynamics at Γ, starting from the crystal as relaxed in LAK", "program": "VASP 6.6.1", "in_general": "The harmonic frequencies at the zone centre of the primitive cell are calculated in the ground state's own method and magnetic order, for a metal or an insulator. They leave out the longitudinal shift, anharmonicity and the rest of the zone, so they can't show that a crystal is stable. Against 15 or more crystals' measurements, r²SCAN's and HSE06's highest frequency was typically 2 or 3% off, more if soft. Our DFT code gives the force constants, or VASP the forces on displaced atoms, from which our own scripts take them. The scripts impose the crystal's symmetry and the acoustic sum rule, and find the modes."}, "notes": ["Its times may leave out other runs that it had begun."], "structure": {"cell": {"a": 5.835}, "sites": [["Eu", "4a", 0, 0, 0], ["F", "8c", 0.25, 0.25, 0.25]], "relaxed_in": "LAK", "starting_structure": "a measured one from the Crystallography Open Database"}, "notes_on_the_results": {"notes": ["The electrons settled in another magnetic state."]}, "run_times": {"this_calculation": ["VASP, LAK forces in one displaced cell for Γ phonons (3 atoms, 16×16×16 k-mesh, spin-polarised): 14 min on 16 vCPUs (AMD EPYC)."]}}